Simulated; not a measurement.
{"formula": "Ca2Pt2ZnIn3", "space_group": "Cm", "property": "Bader charges", "method": {"name": "r²SCAN, with Bader's analysis of the density", "program": "our DFT code", "known_error": "In our tests on over 100 crystals, our DFT code's and VASP's mean charges of an element differed by 0.01 e in the median, and by about 0.3 e at most, in perchlorates, where our DFT code's match a calculation with all the electrons."}, "notes": ["Sites are numbered by element in the order of the structure's list, and are given only where an element's atoms differ by 0.05 e or more.", "A Bader charge is not an oxidation state: in a salt it's usually smaller, and in an alloy it also counts how the atoms share the space.", "Our own script averages the atoms' charges, and gives any maximum of the density on a bond between two like atoms of a non-metal or metalloid to those atoms.", "Electrons between the atoms, as in an electride, count as an atom's unless the density has a maximum there.", "The values leave out spin–orbit coupling."], "structure": {"cell": {"a": 10.268, "b": 4.341, "c": 7.818, "beta": 90.47}, "sites": [["Ca", "2a", 0, 0, 0], ["Ca", "2a", 0.1345, 0, 0.5263], ["Pt", "2a", 0.282, 0, 0.0002], ["Pt", "2a", 0.8452, 0, 0.5135], ["Zn", "2a", 0.721, 0, 0.814], ["In", "2a", 0.4195, 0, 0.3098], ["In", "2a", 0.4252, 0, 0.7086], ["In", "2a", 0.7088, 0, 0.2013]], "relaxed_in": "r²SCAN", "starting_structure": "a calculated one from the Open Quantum Materials Database"}, "values": {"mean_charges_e": {"Ca": 1.4, "Pt": -1.56, "Zn": 0.06, "In": 0.09}, "charges_of_unlike_sites_e": {"In1": 0.11, "In2": 0.04, "In3": 0.12}, "mean_basin_volumes_Å3": {"Ca": 14.1, "Pt": 27.6, "Zn": 18.2, "In": 24.2}}, "ground_state": {"method": "r²SCAN", "program": "our DFT code", "energy_above_hull_meV_per_atom": 19, "magnetic_order": "none"}, "run_times": {"this_property": ["Our DFT code, r²SCAN single point with Bader charges (8 atoms, 540 k-points): 23 s on 16 vCPUs (AMD EPYC)."]}}